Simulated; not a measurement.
{"formula": "CdZnSn2As4", "space_group": "I-4", "property": "Bader charges", "method": {"name": "r²SCAN+rVV10, with Bader's analysis of the density", "program": "our DFT code", "known_error": "In our tests on over 100 crystals, our DFT code's and VASP's mean charges of an element differed by 0.01 e in the median, and by about 0.3 e at most, in perchlorates, where our DFT code's match a calculation with all the electrons."}, "notes": ["A Bader charge is not an oxidation state: in a salt it's usually smaller, and in an alloy it also counts how the atoms share the space.", "Our own script averages the atoms' charges, and gives any maximum of the density on a bond between two like atoms of a non-metal or metalloid to those atoms.", "The values leave out spin–orbit coupling.", "The remaining notes are on the crystal's structure and ground state.", "The ground state's two gaps alone don't show whether spin–orbit coupling has inverted the bands."], "caution": "The crystal's structure or ground state is in some doubt; see the notes after the results.", "structure": {"cell": {"a": 5.968, "c": 11.878}, "sites": [["Cd", "2a", 0, 0, 0], ["Zn", "2c", 0, 0.5, 0.25], ["Sn", "2b", 0, 0, 0.5], ["Sn", "2d", 0, 0.5, 0.75], ["As", "8g", 0.2377, 0.2601, 0.3698]], "relaxed_in": "r²SCAN+rVV10", "starting_structure": "a calculated one from the Open Quantum Materials Database"}, "values": {"mean_charges_e": {"Cd": 0.54, "Zn": 0.59, "Sn": 0.83, "As": -0.7}, "mean_basin_volumes_Å3": {"Cd": 22.9, "Zn": 16.3, "Sn": 24.9, "As": 30.6}}, "ground_state": {"method": "r²SCAN+rVV10", "program": "our DFT code", "energy_above_hull_meV_per_atom": 6, "magnetic_order": "none"}, "notes_on_the_results": {"notes": ["The remaining notes are on the crystal's structure and ground state.", "In r²SCAN+rVV10, a gap as narrow as this crystal's is often half the real one, or less."]}, "run_times": {"this_property": ["Our DFT code, r²SCAN+rVV10 single point with Bader charges (8 atoms, 200 k-points): 17 s on 4 vCPUs (AMD EPYC)."]}}